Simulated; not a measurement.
{"formula": "BaSi6N8", "space_group": "Imm2", "property": "band gap's change with temperature", "method": {"name": "the non-adiabatic theory of Allen, Heine and Cardona, with r²SCAN's electrons and harmonic phonons from displaced atoms in a supercell, and a learned potential's thermal expansion", "program": "VASP 6.6.1, with our DFT code for the Born charges, the electronic permittivity and the expansion's effect on the gap; UPET 0.3.1 for the learned potentials; phonopy 4.13.0 to test the phonons; and our own scripts for the force constants, the longest polar waves, Fröhlich's estimate and the expansion", "known_error": "In our tests on tetrahedral group IV, III–V and II–VI semiconductors, 12 slopes near 300 K were typically 12% off measurement, mostly too gentle, and 15 zero-point shifts 40% off (most against the values in Miglio et al., arXiv:2011.12765), mostly too large in size, but other crystals may err far more: in LiH the method missed nearly all of the gap's measured fall from 0 to 300 K."}, "notes": ["Each shift, and each change of the cell, is from the static crystal, whose atoms are at rest. A band edge's shift is positive upward in energy. The edges' wave vectors are the ground state's, and a real or warm crystal may order its valleys otherwise. Excitons, spin–orbit coupling and the phonons' anharmonicity are left out.", "The thermal expansion is by the quasi-harmonic approximation to first order, in the learned potential PET-OMAD, on a structure that the potential relaxed and DFT didn't. Its strains are put on the cell that is given, and DFT gives their effect on the gap.", "Such potentials' expansions are typically 10 to 20% off measurement, and sometimes far more, and they often err on which axis expands more.", "The phonons were calculated in one supercell, of 60 atoms and with one wave vector for its electrons, and interpolated to a mesh of 16×16×16, with a correction for longer polar waves.", "A broadening of the levels by 20 meV leaves the polar phonons' part of the slope unsure by about 20%, and usually too steep.", "The interpolation has the atoms' dipoles but not their quadrupoles, which overstates the piezoelectric coupling to sound, and can steepen the gap's fall by a few hundredths of a meV/K.", "Fröhlich's binding, αħω, is what the field of the polar phonons alone would give a carrier at its band edge, and is only for comparison. Its mass is the square of the mean of √m over directions and over the edge's bands, a polar phonon's energy from the edge.", "A band edge's k is in the reciprocal vectors of the cell that is given.", "The gap at 300 K is the ground state's gap plus the shift, so it has that gap's error.", "The remaining notes are on the crystal's structure and ground state.", "The gap in r²SCAN is typically 20 to 30% too narrow, by our tests."], "caution": "Some of these results are doubtful; see the notes after them.", "values": {"slope_at_300_K_meV_per_K": -0.55, "zero_point_shift_meV": -485, "shift_at_300_K_meV": -571, "change_from_0_to_300_K_meV": -86, "band_gap_at_300_K_in_r²SCAN_eV": 3.2, "by_vibrations_at_a_fixed_lattice": {"slope_at_300_K_meV_per_K": -0.55, "zero_point_shift_meV": -482, "shift_at_300_K_meV": -571}, "by_thermal_expansion": {"slope_at_300_K_meV_per_K": 0.01, "zero_point_shift_meV": -3, "shift_at_300_K_meV": 0}, "valence_edge_at_a_fixed_lattice": {"at": "the zone-boundary point k = (0.5, 0, 0.5)", "slope_at_300_K_meV_per_K": 0.29, "zero_point_shift_meV": 213, "shift_at_300_K_meV": 263}, "conduction_edge_at_a_fixed_lattice": {"at": "a point near k = (0, 1, 0.17)", "slope_at_300_K_meV_per_K": -0.27, "zero_point_shift_meV": -269, "shift_at_300_K_meV": -309}, "frohlich_coupling": {"hole": 3.1, "electron": 2.4}, "frohlich_binding_meV": {"hole": 193, "electron": 149}, "frohlich_mass_m_e": {"hole": 2.0, "electron": 1.2}, "mean_electronic_permittivity": 4.4, "mean_static_permittivity": 10.7, "mean_polar_phonon_meV": 63, "mean_phonon_meV": 69, "rms_displacement_along_one_axis_pm": {"N": {"0 K": 5.1, "300 K": 6.6}, "Si": {"0 K": 3.9, "300 K": 5.3}, "Ba": {"0 K": 3.8, "300 K": 8.7}}, "volume_change_in_a_learned_potential_percent": {"0 K": 0.93, "300 K": 1.59}, "axes_change_at_300_K_in_a_learned_potential_percent": {"a": 0.9, "b": 0.34, "c": 0.35}}, "structure": {"cell": {"a": 7.938, "b": 9.356, "c": 4.841}, "sites": [["Ba", "2a", 0, 0, 0], ["Si", "4d", 0, 0.3715, 0.4835], ["Si", "8e", 0.2011, 0.3392, 0.9884], ["N", "4c", 0.2154, 0, 0.5445], ["N", "4d", 0, 0.3176, 0.1386], ["N", "8e", 0.1794, 0.2982, 0.6371]], "relaxed_in": "r²SCAN", "starting_structure": "a calculated one from the Materials Project"}, "ground_state": {"method": "r²SCAN", "program": "our DFT code", "energy_above_hull_meV_per_atom": 0, "band_gap_eV": 3.78, "magnetic_order": "none"}, "notes_on_the_results": {"notes": ["A second learned potential, PET-MAD, gives its own expansion, likewise of a structure that it relaxed, which moves the gap by −5 meV at 0 K and −6 meV at 300 K, with a slope of −0.004 meV/K.", "Halving that mesh moves the shifts at 0 and 300 K by 7 and 3 meV, and the slope by 0.02 meV/K.", "The conduction edge's shift was taken 0.10 Å⁻¹ from it, at the nearest point that the sums' meshes hold, which makes it less sure.", "In VASP's runs for the vibrations, the gap between the wave vectors of the ground state's edges is 3.77 eV before any shift."]}, "run_times": {"this_property": ["Our DFT code, r²SCAN single point, 8 runs (15 atoms): from 7 s (45 k-points) to 39 s (256 k-points) on 4 vCPUs, summing to 4.1 min.", "Our DFT code, r²SCAN DFPT permittivity and Born charges with their ground state (15 atoms, 45 k-points, further k-points of its own for the field's response): 8 s on 16 vCPUs (AMD EPYC).", "The learned potential PET-OMAD, relaxation, and quasi-harmonic phonons in supercells (15-atom unit cell): 2.6 min on 4 vCPUs (Intel Xeon).", "Our DFT code, r²SCAN single point with band energies, 7 runs (15 atoms, 45 k-points, bands at 38 k-points): 23 to 29 s each on 4 vCPUs (Intel Xeon), summing to 3.0 min.", "The learned potential PET-MAD, relaxation, and quasi-harmonic phonons in supercells (15-atom unit cell): 3.7 min on 4 vCPUs (Intel Xeon).", "Our DFT code, r²SCAN single point with band energies, 4 runs (15 atoms, 45 k-points): from 7 s (bands at 10 k-points) to 9 s (bands at 15 k-points) on 4 vCPUs (AMD EPYC), summing to 31 s."]}}